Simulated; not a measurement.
{"formula": "Mn3Ga4", "space_group": "C2/m", "property": "orbital make-up of the electronic states", "method": {"name": "r²SCAN, with Löwdin's projections of the states", "program": "our DFT code", "known_error": "In our tests on 61 crystals, our DFT code and VASP agreed within 0.05 eV on a centre and 1 point on a share nine times in ten, but another choice of orbitals often changes a share by 10 to 60% of itself, and typically moves a centre by 0.1 eV, or by 0.3 for an early metal's d and 0.7 for a metal's p."}, "notes": ["Our DFT code projects the states on free atoms' orbitals, made orthogonal by Löwdin's method, and our own script averages over energy, so counts and shares are approximate.", "A shell's centre is the mean energy of the middle 80% of its filled states, over all its element's atoms, and its marks are the means around their 10% and 90% points. Its count includes its share of the bonds, so a formally empty shell has one too.", "Energies are from the Fermi level, and states are counted down to −12 eV, or −17 for Ga 4s and Ga 4p. A shell may have gaps between its marks, so its centre is a mean and needn't be a level. Weight in a distant band can pull a mark far out, and the centre too.", "Densities of states are of both spins, and are converged to about 5%, except beside narrow peaks and in dips. Those at the Fermi level are averaged over about 0.1 eV, so beside a steep edge they take in its tail.", "The rest of the states lies in shells that aren't named, such as most elements' outer s, or in no orbital, as between the atoms. Most metals' empty p shells aren't projected on, so their neighbours' counts and shares take in part of that weight.", "The remaining notes are on the crystal's structure and ground state.", "r²SCAN can give a metal moments that are too large, or that the real one lacks, and can choose the wrong order.", "r²SCAN's large moments on Mn made several metals' volumes over 5% too large in our tests."], "caution": "The crystal's structure or ground state is in some doubt; see the notes after the results.", "values": {"filled_shells": {"Mn 3d": {"electrons_per_atom": 5.7, "centre_eV": -2.66, "lower_mark_eV": -4.4, "upper_mark_eV": -0.8}, "Ga 4s": {"electrons_per_atom": 1.2, "centre_eV": -6.76, "lower_mark_eV": -9.7, "upper_mark_eV": -2.4}, "Ga 4p": {"electrons_per_atom": 2.4, "centre_eV": -3.5, "lower_mark_eV": -8.0, "upper_mark_eV": -0.7}}, "states_at_the_fermi_level_per_eV_per_atom": 0.41, "mean_states_per_eV_per_atom_in_ranges_from_the_fermi_level": {"−1.5 to 0 eV": 0.56, "−0.3 to 0 eV": 0.55, "0 to 0.3 eV": 0.35, "0 to 1.5 eV": 0.45}, "shares_at_the_fermi_level_percent": {"Mn 3d": 56, "Ga 4p": 33, "Ga 4s": 4, "the rest": 6}, "states_at_the_fermi_level_per_eV_per_atom_of_its_element": {"Mn 3d": 0.54, "Ga 4s": 0.032, "Ga 4p": 0.24}}, "structure": {"cell": {"a": 8.048, "b": 3.969, "c": 7.489, "beta": 114.64}, "sites": [["Mn", "2a", 0, 0, 0], ["Mn", "4i", 0.2845, 0, 0.7534], ["Ga", "4i", 0.0847, 0, 0.3839], ["Ga", "4i", 0.364, 0, 0.1387]], "relaxed_in": "r²SCAN", "starting_structure": "a calculated one from the Alexandria database"}, "ground_state": {"method": "r²SCAN", "program": "our DFT code", "energy_above_hull_meV_per_atom": 65, "magnetic_order": "antiferromagnetic", "kind_of_order_is_decided_in_this_method": false}, "notes_on_the_results": {"notes": ["Within 1.5 eV of the Fermi level the density of states, per eV and atom and averaged over about 0.1 eV, is highest (0.64) at −0.85 eV. Within 1.5 eV of the Fermi level it is lowest (0.33) at +0.30 eV.", "The remaining notes are on the crystal's structure and ground state.", "The crystal's relaxation began in space group R-3m with 7 atoms in the primitive cell, and didn't keep that symmetry.", "The magnetic order is undecided, since the lowest states are too close to rank with confidence.", "Against the structure on which the magnetic orders were first compared, the lowest one's relaxation strains the crystal by up to 8.5% and shifts atoms by up to 0.32 Å."]}, "run_times": {"this_property": ["Our DFT code, r²SCAN single point with density of states (14 atoms, 405 k-points, 2,601-point k-mesh for the density of states, spin-polarised): 2.5 min on 16 vCPUs (AMD EPYC)."]}}